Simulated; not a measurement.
{"formula": "LiAuS", "space_group": "Fddd", "property": "elastic stiffness", "method": {"name": "r²SCAN, from the stresses under strains of about 1% with the atoms relaxed, at 0 K", "program": "dft", "known_error": "In our tests of r²SCAN on semiconductors and insulators without moments, the bulk modulus was typically 6% from the measured one (167 crystals), and the shear modulus 4%, mostly too high (57)."}, "notes": ["The constants are the independent ones, in Voigt's notation, with x along a and y in the plane of a and b.", "The first three moduli are a polycrystal's, as Hill's means of Reuss's and Voigt's bounds, and they give the sound speeds and the Debye temperature. The hydrostatic bulk modulus is a single crystal's, in the limit of zero pressure. The minimum conductivity is Cahill's estimate of what vibrations alone would carry in the same solid fully disordered, at high temperature, and isn't the crystal's.", "An elastically stable crystal can still have unstable vibrations.", "The values leave out spin–orbit coupling.", "The remaining notes are on the crystal's structure and ground state.", "The gap in r²SCAN is typically 20 to 30% too narrow, by our tests.", "With spin–orbit coupling a gap in r²SCAN is usually too narrow, so it needn't be nearer the real one than the gap without."], "caution": "The crystal's structure or ground state is in some doubt; see the notes after the results.", "structure": {"origin_choice": 2, "cell": {"a": 9.052, "b": 8.986, "c": 11.246}, "sites": [["Li", "16g", 0.125, 0.125, 0.4767], ["Au", "16c", 0, 0, 0], ["S", "16f", 0.125, 0.4123, 0.125]], "relaxed_in": "r²SCAN", "starting_structure": "a measured one from the Crystallography Open Database"}, "values": {"bulk_modulus_GPa": 43.1, "shear_modulus_GPa": 12.8, "young_modulus_GPa": 35.0, "poisson_ratio": 0.36, "elastically_stable": true, "elastic_constants_GPa": {"C11": 54.0, "C12": 30.3, "C13": 37.5, "C22": 66.3, "C23": 38.3, "C33": 58.0, "C44": 12.9, "C55": 18.6, "C66": 10.8}, "density_g_per_cm3": 6.85, "hydrostatic_bulk_modulus_GPa": 42.9, "bulk_modulus_bounds_GPa": [42.9, 43.4], "shear_modulus_bounds_GPa": [12.3, 13.3], "universal_anisotropy_index": 0.39, "bulk_over_shear_modulus": 3.37, "young_moduli_along_x_y_z_GPa": [29.0, 40.0, 25.9], "linear_compressibilities_along_x_y_z_per_TPa": [10.6, 6.85, 5.86], "longitudinal_sound_speed_km_per_s": 2.96, "transverse_sound_speed_km_per_s": 1.37, "mean_sound_speed_km_per_s": 1.54, "debye_temperature_K": 172, "minimum_lattice_thermal_conductivity_W_per_m_K": 0.44}, "ground_state": {"method": "r²SCAN", "program": "dft", "energy_above_hull_meV_per_atom": 0, "magnetic_order": "none"}, "notes_on_the_results": {"notes": ["The remaining notes are on the crystal's structure and ground state.", "Learned potentials relaxed some other structures of this formula and put them higher, and DFT didn't calculate them, so one may still be lower."]}, "run_times": {"this_property": ["r²SCAN relaxation in a fixed cell for the elastic constants, 6 runs (12 atoms, 75 k-points): from 6 s to 11 s (both of those: 4 steps) on 16 vCPUs (AMD EPYC), summing to 49 s.", "r²SCAN relaxation in a fixed cell for the elastic constants (12 atoms, 75 k-points, 1 step): 9 s on 4 vCPUs (AMD EPYC).", "Together these used 14 vCPU-minutes."]}}